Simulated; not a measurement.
{"film": "amorphous In–Ga oxide (In:Ga = 1:5)", "defect": "one F in place of an O", "series": "F atoms in place of O in amorphous In–Ga oxide (In:Ga = 1:5), from site to site", "method": "Plane-wave PAW DFT in our DFT code, at the one k-point (¼, ¼, ¼) and at the film's own fixed lattice. r²SCAN found the structures, with the middle of a smooth cutoff at 330 eV in the searches and then at 540 eV. HSE06, DD-PBE0 and HISS are single points at those structures, at 510 eV. DD-PBE0 has 1/ε∞ = 0.298 of exact exchange, by the film's calculated ε∞, and HISS is a double range-separated hybrid. An even number of electrons was relaxed without spin, and then tested for a lower magnetic state in r²SCAN, but not in the hybrids. \"HSE06, relaxed\" is no single point, but has each structure converged again in HSE06. At each charge DFT relaxed starting structures about the site. Where a first round of those gave a form of the wanted sort, with an even number of electrons, a learned potential proposed more. The lowest form of that sort was taken, which needn't be the lowest in the cell. Where hops were searched, it then settled, step by step, into any lower minimum that it reaches with its charge kept, either over less than 0.2 eV or, if that minimum is no hop away, by a way no higher than its lowest hop. The film wasn't annealed about it. At +1 it's the ion F⁻ at the chosen O's site, or within 2.5 Å of it. At −1, r²SCAN searched for a form that traps two further electrons on metals, of which one lies within 4.2 Å of that site or of the ion. Where there is none, or the level (+1/−1) lies over the conduction edge, it's a shallow donor as far as this search shows, and any such trap is at most metastable. Its starts had the ion at or beside its site, so that form and level are for an ion that has had no time to diffuse away. Parting into a neutral vacancy and a distant ion is often lower, and is estimated apart, where both were calculated. That adds the vacancy's formation energy to that of the added ion that is its cell's lowest in r²SCAN, with no interaction or barrier. Charge 0 wasn't searched, since all three traps of one electron that we tested gave it to the band in a larger cell. A formation energy has the Fermi level at the same method's conduction edge, counts F from ½F₂ and O from ½O₂ at rest, and has Kumagai and Oba's correction for a charge's images. A level (q/q′) is the Fermi level at which those charges' lowest forms tie. Unless they say otherwise, levels are counted from the same method's conduction edge in the perfect cell, with its atoms at rest, so a positive one is in the band. The valence edge is that cell's highest filled level, and a level under it means that the holes would rather be in the band. Two charges' forms may lie at different places, and what is calculated from both then includes the energy of that move. The edges are from a 2×2×2 mesh through Γ. Electrons that spread over more than a quarter of the atoms are the band's, and give no value. Atoms' charges and spins, lengths and harmonic wavenumbers are r²SCAN's, the last with all but the defect's own atoms held. A free energy adds the ideal gases, those atoms' modes and an O₂'s spin states, less the chosen O's three modes for each O of the film that those atoms include or replace, and no other change in the film's vibrations or edges. To see whether the glass itself had relaxed, each of r²SCAN's forms was undone and relaxed, which can miss a gain. A form one hop away wasn't, and may include one. It's the end of a hop that was recorded, and others may end lower. In, Ga and Zn count as bonded to O, F or N within 2.65, 2.35 and 2.5 Å, and to Cl within 0.35 more. Two anions are bonded within 2.1 Å, or 2.3 with Cl. A metal's count of O leaves out an added O₂. Its bond to O is broken or made if it passes that length by 0.15 Å on both sides. Coordinates are in Å from the middle of the defect's anions, or from the O that has most of a lone hole, as are a form's distances to the chosen site and to other forms. The film's change leaves out any atom that is added or taken out, with its bonds.", "film's_making": "The film is modelled by 8 cubic, periodic and stoichiometric cells of 180 atoms, with no surface and no hydrogen of their own. A learned potential cooled each from a melt, at 10 K/ps from 1,900 to 700 K, at no pressure. r²SCAN relaxed the cells to zero pressure, though a cube keeps a shear stress of about 1 GPa, and aged them: it put a vacancy (neutral, and +2) or a proton at each O, or a hydride beside each metal atom, relaxed, undid that and relaxed again, and kept any form that was over 0.04 eV lower with no O–O or metal–metal bond. A wider search can still find lower ones. A sputtered or ALD film isn't made so, and its structure may differ.", "known_errors": "At 30 sites of ten such defects in three compositions, r²SCAN's search was repeated with up to twice the starts and other random shakes. Of their 55 forms, 51 kept their energy within 0.05 eV. The other four differed by 0.3 to 0.5 eV (20 to 35% of r²SCAN's mean gap), two each way, so a search can miss a lower form. The two that fell were among the five traps beside F or Cl, so the level (+1/−1) may well be too high, there by 0.15 eV. In cells four times as large, relaxed again in r²SCAN at the lower cutoff and with no new search, 55 formation energies moved by 0.13 eV, and 39 levels by 0.12 (root mean squares; both about 9% of that gap). Those of charged added O, of two holes and of two trapped electrons moved by up to 0.5. At the same structures, 16 r²SCAN levels differed in VASP by 0.04 eV, and 47 formation energies by 0.08 (root mean squares; 3 and 6% of that gap). From each method's conduction edge, 27 two-electron levels of added O, and of N, F or Cl in an O's place, lay on average 0.60 eV higher in r²SCAN than in the RPA with G₀W₀'s edge, and 0.42 higher in HSE06 (20 and 14% of G₀W₀'s gap). DD-PBE0's and HISS's differed from the RPA's by 2 and 4% of it (root mean squares).", "lab_check": "No energy or level of this defect in an amorphous film was compared with a measurement, so those and their trends with composition are unchecked. In crystals, the enthalpies of making ZnF₂ and GaF₃ from their metals' oxides and F₂, with O₂ given off, were compared with measured ones, at 298 K and with r²SCAN's harmonic modes. HSE06's were 2.5% off (0.05 eV for each F; a root mean square), within our bar of 0.2 eV, r²SCAN's and DD-PBE0's 3%, and HISS's 6%. In crystalline In₂O₃ and ZnO, r²SCAN's search found no form that traps further electrons. That agrees with measured films of In₂O₃ and (Mg,Zn)O, in which F is a shallow donor, though most of their F gives no carrier. HSE06's gap of amorphous InGaZnO₄ is 21% under measured ones, and DD-PBE0's and HISS's are 8 to 9% over.", "cell": {"atoms": "In12 Ga60 O108", "side_Å": 12.98, "film's_density_g/cm³": 5.5}, "site": "cell 2, site 98 (Ga3), an O that was chosen at random, apart from its cell's others", "that_O_in_the_perfect_film": {"its_metals_(and_how_many_O_each_has)": "Ga at 1.87 Å (4 O), Ga at 1.91 Å (5 O), Ga at 1.92 Å (5 O)", "Bader_charge_e": -1.3, "electron's_potential_energy_over_the_mean_at_O_eV": -0.03, "atoms_within_3.5_Å_of_it_xyz": "O 0.00 0.00 0.00; Ga -1.04 -0.68 1.39; Ga 0.87 1.69 0.13; Ga -0.46 -0.93 -1.62; O -2.53 0.37 0.65; O 0.15 -2.57 -0.74; O 2.57 0.75 0.36; O -1.26 0.65 -2.30; O -0.72 2.92 -0.13; O -0.34 -0.19 3.01; O 0.89 2.30 1.94; Ga -2.16 2.17 0.83; O 1.46 1.25 -2.55; O -1.19 -2.50 1.71; O 0.88 -1.36 -2.87; Ga 1.98 -2.69 -1.05"}, "cell's_gap_eV": {"r²SCAN": 2.07, "HSE06": 3.18, "DD-PBE0": 4.38, "HISS": 4.22, "HSE06, relaxed": 3.21}, "calculated_static_permittivity_in_the_correction": 11.8, "charges": [{"charge": "+1", "starting_structures": "24", "it_is": "a fluoride ion", "its_anions": [{"atom": "F", "its_metals_(and_how_many_O_each_has)": "Ga at 1.91 Å (4 O), Ga at 2.12 Å (4 O)", "Bader_charge_e": -0.79}], "from_the_chosen_site_Å": 0.45, "film's_change": {"furthest_move": "Ga by 1.09 Å", "move_over_0.5_Å": "3 Ga and 2 O", "bonds_broken": "1 In–O and 1 Ga–O", "bonds_made": "3 Ga–O"}, "atoms_within_3.5_Å_xyz": "F 0.00 0.00 0.00; Ga 1.01 1.60 -0.27; Ga -1.35 -0.86 1.39; O -2.48 0.18 0.21; O 2.64 0.61 0.00; O -0.07 -0.51 2.72; O -0.63 2.71 -0.52; O 0.16 -2.57 -1.26; O 1.02 2.22 1.55; Ga -2.08 1.96 0.42; Ga -0.54 -1.43 -2.53; O -1.27 0.27 -2.69; O 1.45 1.17 -2.57; O -1.12 -2.72 1.36", "its_own_atoms'_wavenumbers_cm⁻¹": [395, 249, 205], "formation_energy_eV": {"r²SCAN": -0.74, "HSE06": -0.49, "DD-PBE0": 0.0, "HISS": -0.06, "HSE06, relaxed": -0.49}, "of_which_the_images'_correction_in_r²SCAN_eV": 0.11, "to_add_for_a_free_energy_eV": {"against": "1 bar of F₂ and 0.2 bar of O₂", "100 °C": -0.08}}, {"charge": "−1", "starting_structures": "48, of which 23 shared their charge with a band, or had no bond to hold it", "it_is": "a fluoride ion, with two electrons trapped near it", "its_anions": [{"atom": "F", "its_metals_(and_how_many_O_each_has)": "Ga at 1.89 Å (4 O), Ga at 2.05 Å (2 O)", "Bader_charge_e": -0.78}], "trapped_electrons": {"of_the_highest_filled_level": "Ga with 2 O has 30% (and gains 0.82 e), Ga with 4 O has 10% (and gains 0.26 e)", "closest_of_those_metals": "Ga–Ga at 2.67 Å, against 4.53 in the perfect film"}, "from_the_chosen_site_Å": 0.23, "film's_change": {"furthest_move": "Ga by 1.60 Å", "move_over_0.5_Å": "5 Ga, 5 O and 1 In", "bonds_broken": "1 In–O and 4 Ga–O", "bonds_made": "1 In–O and 3 Ga–O"}, "atoms_within_3.5_Å_xyz": "F 0.00 0.00 0.00; Ga 0.80 1.69 0.27; Ga 0.35 -1.46 1.40; Ga -0.68 -1.43 -2.03; O 2.45 0.65 0.55; O 0.02 -2.53 -0.70; O -0.27 -0.12 2.65; O -2.66 0.34 0.26; O -1.36 0.24 -2.33; O -0.83 2.73 0.10; O 1.40 1.13 -2.40; Ga -2.34 1.90 0.99; O 1.08 2.35 2.03; O 0.80 -1.34 -3.07; O -1.06 -2.77 1.76", "its_own_atoms'_wavenumbers_cm⁻¹": [410, 302, 222], "trapped_electrons'_Kohn–Sham_level_from_the_conduction_edge_eV": {"r²SCAN": -0.42, "HSE06": -1.02, "DD-PBE0": -2.04, "HISS": -1.57, "HSE06, relaxed": -1.08}, "formation_energy_eV": {"r²SCAN": 1.25, "HSE06": 1.0, "DD-PBE0": 0.48, "HISS": 0.62, "HSE06, relaxed": 0.97}, "of_which_the_images'_correction_in_r²SCAN_eV": 0.11, "to_add_for_a_free_energy_eV": {"against": "1 bar of F₂ and 0.2 bar of O₂"}}], "between_the_charges'_forms_in_r²SCAN_Å": {"+1 and −1": 0.5}, "levels_from_the_conduction_edge_eV": {"(+1/−1)": {"r²SCAN": 0.99, "HSE06": 0.75, "DD-PBE0": 0.24, "HISS": 0.34, "HSE06, relaxed": 0.73}}, "stablest_of_these_charges_at_the_conduction_edge,_before_any_hop": {"r²SCAN": "+1", "HSE06": "+1", "DD-PBE0": "+1", "HISS": "+1", "HSE06, relaxed": "+1"}, "those_methods_agree_on_it": true, "formation_energy_of_this_site's_bare_vacancy,_before_any_settling_elsewhere,_by_charge_eV": {"+2": {"r²SCAN": 3.0, "HSE06": 3.3, "DD-PBE0": 4.38, "HISS": 4.48, "HSE06, relaxed": 3.33}, "0": {"r²SCAN": 3.93, "HSE06": 3.81, "DD-PBE0": 3.95, "HISS": 4.3, "HSE06, relaxed": 3.81}}, "energy_of_filling_it_from_½F₂,_with_electrons_at_the_conduction_edge_eV": {"from charge 0 to +1": {"r²SCAN": -4.67, "HSE06": -4.31, "DD-PBE0": -3.95, "HISS": -4.36, "HSE06, relaxed": -4.3}, "from charge +2 to +1": {"r²SCAN": -3.73, "HSE06": -3.79, "DD-PBE0": -4.38, "HISS": -4.54, "HSE06, relaxed": -3.82}}, "if_it_parts_into_that_vacancy_and_a_distant_ion": {"added_ions_compared_in_this_cell": 2, "formation_energy_of_the_lowest_at_−1_eV": {"r²SCAN": -3.79, "HSE06": -3.75, "DD-PBE0": -4.31, "HISS": -4.35, "HSE06, relaxed": -3.77}, "its_sum_with_the_neutral_vacancy's_eV": {"r²SCAN": 0.14, "HSE06": 0.06, "DD-PBE0": -0.36, "HISS": -0.05, "HSE06, relaxed": 0.03}, "that_sum_over_the_searched_form_at_−1_eV": {"r²SCAN": -1.1, "HSE06": -0.94, "DD-PBE0": -0.84, "HISS": -0.67, "HSE06, relaxed": -0.93}, "level_(+1/−1)_with_that_sum,_from_the_conduction_edge_eV": {"r²SCAN": 0.44, "HSE06": 0.28, "DD-PBE0": -0.18, "HISS": 0.0, "HSE06, relaxed": 0.26}}, "notes": ["At charge −1, in r²SCAN, the highest filled level lies within 0.55 eV of the conduction edge, so in a larger cell the band may take its electrons.", "At charge +1, the film doesn't go back once the defect is undone, but in r²SCAN stays 0.29 eV over where it began.", "At charge −1, the film doesn't go back once the defect is undone, but in r²SCAN stays 0.29 eV over where it began.", "In r²SCAN, HSE06, DD-PBE0, HISS and relaxed HSE06 it's a shallow donor here, unless the ion can leave its site behind, and this form at −1 is at most metastable."], "note_on_the_runs": "A run of rough relaxations has up to four, with the time of all and the steps of the longest.", "run_times": ["rough r²SCAN relaxations of a search, in our DFT code, 37 runs (180 atoms): 123 to 5,596 s each on 4 vCPUs (AMD EPYC, Intel Xeon).", "relaxations with a learned potential, and not DFT (180 atoms): 6 s on one shared H100.", "r²SCAN relaxation and single point, in our DFT code, 5 runs (180 atoms): 205 to 719 s each on 8 vCPUs (AMD EPYC, Intel Xeon).", "single points in HSE06, DD-PBE0, HISS, with the search for lower states, in our DFT code, 3 runs (180 atoms): 47 to 66 s each on one H100.", "HSE06 relaxation and single point, in our DFT code, 3 runs (180 atoms): 23 to 25 s each on one H100.", "r²SCAN force constants by finite differences, in our DFT code, 3 runs (180 atoms): 284 to 570 s each on 8 vCPUs (AMD EPYC, Intel Xeon).", "the molecule F₂ in each method, with its modes, in our DFT code (2 atoms): 280 s on 8 vCPUs (Intel Xeon).", "the molecule O₂ in each method, in our DFT code (2 atoms): 52 s on one H200.", "single points in r²SCAN, HSE06, DD-PBE0, HISS, with the search for lower states, in our DFT code (180 atoms): 142 s on one H100.", "single points in HSE06, with the search for lower states, in our DFT code (180 atoms): 39 s on one H100."]}